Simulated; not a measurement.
{"film": "NiSi", "face": "NiSi(010)", "precursor": "Ni(CO)4", "co_reactants": ["SiH3Cl"], "about": "A calculated cycle of thermal atomic layer deposition (ALD), in growth on one face of the film itself, so it says nothing of nucleation on another material. Its values are calculated, and use a measurement only where they say so. The precursor and the process may never have been tried, and volatility wasn't calculated. * marks an adsorbed species, (g) a gas and (s) a solid. Formulas show which atoms are joined, and no multiple bonds.", "caveat": "In rev-vdW-DF2's tests of this slab with Cl, CO and an adatom, a finer k-mesh than the energies' moved an energy of adsorption by up to 0.01 eV (0.9%), a wider cell (where the site was the same) by 0.05 eV (3.9%), and more held layers by 0.03 eV (2.3%), where the percentages are of those energies' mean size. Large adsorbates in the wide cell also shift the top atoms sideways, by up to 0.5 Å, which those tests don't cover. ", "series": ["Thermal ALD on NiSi(010) with SiH3Cl, in which the metal's precursor changes", "Thermal ALD on NiSi(010) from Ni(CO)4, in which the co-reactant changes", "Thermal ALD from Ni(CO)4 and SiH3Cl, in which the film or its face changes"], "conditions": "Ni(CO)4 at 10 Pa for 2 s, then SiH3Cl at 100 Pa for 10 s, each followed by 5 s in vacuum.", "method": {"slab": "The slab was cut from the crystal at rev-vdW-DF2's lattice (a = 5.156, b = 3.364, c = 5.600 Å), and is 6.7 Å thick, with its lowest 40% of atoms held and Ni and Si outermost. In rev-vdW-DF2 its surface energy is 16% above that of the lowest face that was tried, (111), at chemical potentials midway between those of the film's equilibria with its two neighbouring solids.", "dft": "Plane-wave PAW DFT in our DFT code. Each adsorbed fragment and each step was calculated alone on a slab about 11 to 14 Å wide. Learned potentials proposed poses and paths, and rev-vdW-DF2 gave the structures and the adsorbates' harmonic vibrations. r²SCAN+rVV10, optB88-vdW and RPBE are single points on those. optB88-vdW is close kin to rev-vdW-DF2, so their agreement shows little. RPBE has no dispersion, and can leave a molecule unbound on those structures, which acts as a false barrier to its landing, so its kinetics means little for bulky precursors.", "network": "The steps were listed by rule: the loss of each ligand, the scissions of small fragments, chosen transfers of H and of ligands, and the ways to volatile products. A step outside that list may be faster. A metal complex or silane that any of our cycles doses is taken only in the pose in which it lands, even where a step makes it on the face. Some have a form that is lower by 0.2 to about 2 eV, so such a step can be far too slow. No step here joins C* to C2*, which can matter. ", "rates": "Harmonic transition-state theory, on the adsorbates' own modes less a saddle's lowest, with those under 50 cm⁻¹ raised to that, and ideal gases with their full entropy. There's no tunnelling, and equivalent paths count once. Diffusion and a molecule's landing in its adsorbed state are assumed to have no barrier. An atom joins or leaves a solid, with no barrier, as a bare adatom. On a flat face a lone one usually lies well above the solid, so the last ligand may leave more easily at a real step or island. A metal atom can also do so with one of the face's O, as at a kink, and in a further run with one halogen. Either can give etching, which may or may not be real. Where DFT's layers of a compound film's own elements, or of Al or Zn, gather into islands, atoms also pass straight between those and the solids, which can speed etching as well as growth, though a step's values are a lone adatom's. Other atoms first have to leave theirs.", "simulation": "Our own mean-field rate equations, with 15 sites a nm² and nothing fitted to measurements, ran from the clean face for up to 100 cycles. Residues can go on building up for thousands, so even a growth that isn't marked as still changing may later fall, or stop. By-products never return, one with a metal, Si or B but no C or H leaves no faster than its vapour pressure in that functional allows (where it isn't also a reactant, and the calculated solids and 100 Pa of O2 can make it up; RPBE's is often many powers of ten above the others', and can give false etching), and the face keeps its structure. In a cycle, residues stay on top and block the face, and a solid that their chemical potentials favour is only noted. The precursor was also run by itself, on the steps that all its cycles on this face share, and once more with its metal's carbides, nitrides, oxides and phosphides free to grow and one atomic layer of the film within reach. Any carbon of its own can also become graphite, with no barrier, in a third such run, and in no other. In those three its own O, and its N except on a nitride, are crowded as its other fragments are. No other solid has a surface of its own, so the model can miss the growth of an oxide that ends a real window. The cycles ended sooner only where they repeated exactly, or were very slow to integrate. Any others are marked as still changing if their deposit varied by over 5% plus 0.005 atoms a nm² in the last 30, unless they swing. A swing's mean can depend on the time steps. The metal and each calculated compound of the film's two elements can grow, with no barrier to nucleation or to mixing, though a bare metal atom reaches a compound only through its pure solid, and one atomic layer of the earlier film can react in each cycle, or in the whole of a reactant's run by itself. Many windows rest on that depth. Si or B that nothing takes up stays adsorbed, so its dose limits itself by assumption. Bare foreign adatoms that are under 1e-20 a site name no solid, unless the face also holds islands of them, or bare carbon chains.", "crowding": "A fragment's binding weakens as in DFT's layers of it, or of one with the same two or more atoms other than H, and steeply beyond the densest, which a small cell can make too sharp for a large ligand. Any other, and NH3, is raised by the layer's spreading pressure times its van der Waals footprint, and if it's volatile by at most its binding. Any attraction in DFT's layers is left out, unless single atoms gather into islands. A gas with a calculated vapour pressure counts as volatile above 1e-4 Pa, a sharp switch that can itself start or stop the growth. Only this cycle's own layers lend their curves, so another cycle on this face may crowd the same fragment differently. A molecule that may lie on top of the layer takes almost no room, so one that evaporates slowly can pile up past a layer. A metal complex's saddle is raised as its reactants are, and any other by the mean of its two sides. There are no hydrogen bonds between unlike species, so NH3 and H2O are hindered too much. In 5678 of our rev-vdW-DF2 calculations of a fragment or a saddle in a layer of another, made after this rule was chosen, the mean rise was 0.52 eV, and 0.80 eV by this rule, whose mean error was 0.50 eV (77% of the rises' mean size). 40% of those layers were of O, CO, Cl or F, and 75% on pure metals. A full layer can jam, since a step's products need their whole size in it, which can give a false lack of growth. Growth can be very sensitive to those sizes: making one residue 7% smaller cut one cycle's a hundredfold, and giving fragments that differ only in H their own sizes, in place of one, moved some onsets by over 200 K, in several functionals alike. The model also assumes that H crowds only H, that bare metal atoms crowd only each other, that a co-reactant's own O, N, halogen, Si, B, Al or Zn species crowd only each other (but for O beside a halide or oxide precursor), and that all the rest crowd each other. In DFT's layers those groups do crowd each other. The assumption stands in for a real layer's defects and for reactions on top of it, so the groups' amounts can add up to more than a real face holds. One further run has a single group."}, "checks_against_measurements": ["This model missed our pass mark against published processes (70% of each outcome right, and temperatures within 50 K, better than guessing their median and 75% in order). So did an earlier version, whose cases guided its changes. It ran at its own doses, on flat faces, and is fitted to no case, but wasn't built blind to any. Growth counted, self-limited or not, at any temperature that the paper tried, unless one foreign solid stayed favoured. The figures are rev-vdW-DF2's. Its new cases are too few for a pass. Of 6 processes that grew the metal, it grew it in 3, but all of those are just old cases with one more dose. In 6 that grew an oxide or a nitride, it grew no metal, but nothing else either. Many of the published ones are only upper bounds, and one is disputed. On the old cases, which are no test of the changes, it grew the metal in 19 of the 24 that did (RPBE in 4, and rev-vdW-DF2 in 2 if every adsorbate crowds every other), and wrongly in 3 of the 11 that didn't. It was off by 78 K (16%; +58 K) in 18 lowest reported temperatures of growth, against 47 K for guessing, and by 267 K (50%; +255 K) in 8 of decomposition, or 126 K (24%; +37 K) with graphite, against 86 K. Temperatures outside 50 to 650 °C count as those ends, and without graphite 9 of the 15 precursors didn't decompose below 650 °C. Most of the processes that grew the metal burn the ligands of Ru, Rh or Ir, and none confirms the model's growth from a chloride, or of a silicide or an aluminide.", "The model also missed our pass mark on published processes for Co, Cu, Ni, Pt, W and four nitrides, with no silicide or aluminide among them. They were listed beforehand, but the model was then changed after runs on closely related cycles, and a few weren't calculated. In rev-vdW-DF2 it grew the metal in 13 of 15 that did (7 if every adsorbate crowds every other, and 4 in RPBE), though two of those were only a Cu precursor's own decomposition. The count stayed at 13 until more of nitrogen's steps were added, which made it 14, but that came after these results had been seen, so the gain is no test. It grew the metal in just 2 of 12 more that had been set aside as poorer tests. It grew a conducting nitride in 2 of 10 that did, and only from 450 °C. Of 28 that gave an oxide, another nitride or nothing, it wrongly grew the conductor in 11 (4 with that crowding), and nothing in 14. With O₂ or O₃ as the only co-reactant, all 12 processes of Co, Cu, Ni and W really gave oxides, but it gave the metal in 7. It was off by a mean 122 K (23% of the absolute temperature; +89 K with its sign) in 11 lowest reported temperatures of growth, most of all on the nitrides, against 79 K for guessing their median. In 11 temperatures of decomposition, many only bounds and none on Cu or Ni, it was off by 264 K (51%; +264 K), or 135 K (26%; +84 K) with graphite, against 66 K. Those figures count as 650 °C the 2 that didn't grow below that, and the 7 that didn't decompose (1 with graphite).", "Against the tabulated enthalpies of 26 whole reactions of 12 precursors (halides, carbonyls and RuO₄), for each molecule of precursor, the mean absolute error was 1.57 eV (47% of the mean size) in rev-vdW-DF2, 1.59 (47%) in r²SCAN+rVV10, 1.94 (57%) in optB88-vdW and 1.76 (52%) in RPBE. Every one was too far uphill in every method, so the methods' spread doesn't show this error. VASP repeated three of them in all but RPBE, and was a further 0.05 to 0.36 eV uphill (2% to 13% of the error). In rev-vdW-DF2, 93 differences between them of over 0.3 eV (5.1 on average) were 15% off, and 95% had the right sign. So rev-vdW-DF2 missed our pass mark (0.5 eV and 15%). For 3 that burn two precursors' ligands, the mean absolute error was 5.53 eV (8.9% of the mean size) in rev-vdW-DF2, 4.46 (7.1%) in r²SCAN+rVV10, 5.67 (9.1%) in optB88-vdW and 4.88 (7.8%) in RPBE. So rev-vdW-DF2 missed our pass mark (the same).", "Against 15 barriers of small molecules on Ru, Rh, Ir and NiAl, derived from measurements (three are those of functionals that match molecular beams, one of them RPBE), the mean absolute error was 0.41 eV (46% of the mean size) in rev-vdW-DF2, 0.50 (55%) in r²SCAN+rVV10, 0.35 (39%) in optB88-vdW and 0.16 (18%) in RPBE. On average rev-vdW-DF2 put the 7 from the gas 0.56 eV (77%) too low, the 5 splittings on the surface 0.29 eV (31%) too low and the 3 recombinations 0.28 eV (22%) too high. In rev-vdW-DF2, 29 differences between them of over 0.2 eV (0.87 on average) were 58% off, and 86% had the right sign. So rev-vdW-DF2 missed our pass mark (0.2 eV and 25%, with differences under 50% off and 85% right in sign). RPBE met it. Trends between faces are barely tested. No measured case had a halogen, a precursor or a large ligand, or was on Mo or a silicide.", "Against 9 binding energies of H, O and small molecules on Ru, Rh and Ir, derived from measurements, the mean absolute error was 0.33 eV (29% of the mean size) in rev-vdW-DF2, 0.49 (43%) in r²SCAN+rVV10, 0.33 (29%) in optB88-vdW and 0.29 (25%) in RPBE. In rev-vdW-DF2, all of them were too strong. RPBE's error is mostly that of NH₃ and two alkanes, which it binds too weakly or not at all. In rev-vdW-DF2, 7 differences between them of over 0.2 eV (0.61 on average) were 25% off, and 100% had the right sign. So rev-vdW-DF2 missed our pass mark (0.2 eV and 25%, with differences under 50% off and 85% right in sign). Trends between faces are barely tested. No measured case had a halogen, a precursor or a large ligand, or was on Mo or a compound."], "this_network": {"fragments": 57, "steps": {"with a saddle": 79, "with no saddle on their lowest proposed path": 3, "with an estimated top": 1, "dropped, since a fragment of theirs falls apart by itself": 1}, "layers": 16}, "how_steps_are_given": "Each functional's list is the reaction energy and the barrier (electronic, in eV), and log10 of the rate constant per second at 200, 300 and 400 °C. All are for the bare face, and count from reactants that lie apart, so crowding changes them. A rate is the constant times each reactant's coverage, and a landing's is for one site at its dose's pressure. The bonds and the prefactor are rev-vdW-DF2's, and the prefactor goes with the electronic barrier at 300 °C. The lists of fastest steps rank only scissions, chosen transfers and desorption, and not additions or most other reverse steps, which may be faster.", "cycle": {"simulation": "rev-vdW-DF2's at 50 °C", "outcome": "self-limited growth, with solid SiO2 favoured; a dose converts or removes nearly all of the main solid within reach, so the amounts may depend on that assumed depth", "its last cycle's balance for each Ni atom, to two figures, without traces but with side reactions, which an endless supply of gas can make huge": "Ni(CO)4(g) + 1.5 SiH3Cl(g) → 0.24 Ni2Si(s) + 0.51 NiSi(s) + 0.69 SiH2Cl2(g) + 4 CO(g) + 1.5 H2(g)", "route": "One closed route along that cycle's net flows, for one unit of NiSi. Others run beside it, so its net reaction needn't be the balance.", "net": {"reaction": "Ni(CO)4(g) + 2 SiH3Cl(g) → NiSi(s) + SiH2Cl2(g) + 4 CO(g) + 2 H2(g)", "electronic energy, and free energy at 200, 300 and 400 °C with each gas at 1 bar, in eV": {"rev-vdW-DF2": [1.56, -1.07, -1.57, -2.06], "r²SCAN+rVV10": [1.73, -0.9, -1.39, -1.89], "optB88-vdW": [1.65, -0.98, -1.47, -1.97], "RPBE": [1.66, -0.97, -1.47, -1.96]}, "agreement": "The functionals agree on the sign at 300 °C, where they differ by up to 0.18 eV, or 12% of its mean size.", "by_other_methods": {"about": "Enthalpy at 298 K, partly from measurement. The gases and the solid's free atoms are in each method, in Gaussians, with rev-vdW-DF2's vibrations. The atoms condense by their elements' measured enthalpies of sublimation (CRC Handbook, 2000), and a compound forms from its elements in rev-vdW-DF2. It has no spin–orbit coupling, whose lowering of a heavy atom would put deposition further downhill. No rate or simulation uses it. Against the tabulated enthalpies of 12 reductions of gaseous halides and oxides by H₂, the mean absolute error was 0.46 eV (20% of the mean size) in ωB97M-V, 0.55 (23%) in ωB97M(2) and 0.35 (15%) in CCSD(T). So ωB97M-V missed our pass mark (0.5 eV and 15%). On the 26 reactions by which the slabs' methods were checked, the mean absolute error was 0.72 eV (21% of the mean size) in ωB97M-V, 0.85 (25%) in ωB97M(2) and 0.32 (9.4%) in CCSD(T). On the 3 that burn ligands, the mean absolute error was 1.68 eV (2.7% of the mean size) in ωB97M-V, 1.68 (2.7%) in ωB97M(2) and 0.32 (2.1%) in CCSD(T) (on the 1 that gave a value). No scored case had Rh or Ir. The double hybrid ωB97M(2) can break down on Ni and Co complexes: it gives 4.0 eV for Ni(CO)4 → Ni + 4 CO, over twice CCSD(T)'s 1.9. No scored case had Co.", "enthalpy_at_25_°C_eV": {"CCSD(T)": 0.48, "ωB97M-V": -0.5, "ωB97M(2)": 2.73}}}, "doses": [{"dose": "Ni(CO)4", "sum": "Ni(CO)4(g) → Ni* + 4 CO(g)", "steps": [{"step": "Ni(CO)4(g) → Ni(CO)4*", "rev-vdW-DF2": [-1.56, 0.0, 3.8, 3.7, 3.7], "r²SCAN+rVV10": [-1.94, 0.0, 3.8, 3.7, 3.7], "optB88-vdW": [-1.48, 0.0, 3.8, 3.7, 3.7], "RPBE": [0.01, 0.01, -2.1, -2.0, -1.8]}, {"step": "Ni(CO)4* → Ni(CO)3* + CO*, with no saddle by assumption", "note": "Many starts of Ni(CO)4* fell apart as they relaxed on the learned potential PET-MAD, so the simulation lets it split and rejoin with no saddle, beside any path that has one. DFT didn't test that."}, {"step": "Ni(CO)3* → Ni(CO)2* + CO*", "rev-vdW-DF2": [-0.35, 0.14, 11.5, 11.8, 12.0], "r²SCAN+rVV10": [-0.36, 0.15, 11.4, 11.7, 11.9], "optB88-vdW": [-0.33, 0.1, 11.9, 12.1, 12.3], "RPBE": [-0.43, 0.11, 11.8, 12.1, 12.2], "bonds_at_the_saddle": "Ni–C 3.15 Å", "log10_prefactor": 13.0}, {"step": "Ni(CO)2* → Ni(CO)* + CO*", "rev-vdW-DF2": [-0.26, 0.04, 12.2, 12.3, 12.3], "r²SCAN+rVV10": [-0.32, 0.01, 12.5, 12.5, 12.5], "optB88-vdW": [-0.27, 0.04, 12.2, 12.3, 12.3], "RPBE": [-0.29, 0.02, 12.4, 12.4, 12.5], "bonds_at_the_saddle": "Ni–C 2.40 Å", "log10_prefactor": 12.6}, {"step": "Ni(CO)* → Ni* + CO*", "note": "Its lowest proposed path had no saddle. Any further barrier is the height of a pose on that path over the lowest one.", "rev-vdW-DF2": [0.46, 0.49, 7.9, 8.9, 9.6], "r²SCAN+rVV10": [0.52, 0.54, 7.4, 8.5, 9.2], "optB88-vdW": [0.45, 0.49, 7.9, 8.9, 9.6], "RPBE": [0.49, 0.49, 7.8, 8.7, 9.4], "log10_prefactor": 13.2}, {"step": "CO* → CO(g)", "times": "4", "rev-vdW-DF2": [1.24, 1.24, 3.1, 5.3, 6.7], "r²SCAN+rVV10": [1.35, 1.35, 1.9, 4.3, 5.9], "optB88-vdW": [1.2, 1.2, 3.5, 5.5, 7.0], "RPBE": [0.86, 0.86, 7.1, 8.5, 9.5], "log10_prefactor": 16.1}]}, {"dose": "SiH3Cl", "sum": "Ni* + 2 SiH3Cl(g) → NiSi(s) + SiH2Cl2(g) + 2 H2(g)", "steps": [{"step": "SiH3Cl(g) → SiH3Cl*", "times": "2", "rev-vdW-DF2": [-0.96, 0.0, 5.0, 5.0, 4.9], "r²SCAN+rVV10": [-1.14, 0.0, 5.0, 5.0, 4.9], "optB88-vdW": [-0.85, 0.0, 5.0, 5.0, 4.9], "RPBE": [-0.22, 0.0, 3.4, 3.1, 3.0]}, {"step": "SiH3Cl* → SiH2Cl* + H*", "times": "2", "rev-vdW-DF2": [-0.53, 0.11, 12.3, 12.5, 12.6], "r²SCAN+rVV10": [-0.64, 0.16, 11.8, 12.1, 12.2], "optB88-vdW": [-0.57, 0.12, 12.2, 12.4, 12.6], "RPBE": [-0.55, 0.16, 11.8, 12.1, 12.2], "bonds_at_the_saddle": "Si–H 2.23 Å", "log10_prefactor": 13.5}, {"step": "SiH2Cl* → SiHCl* + H*", "rev-vdW-DF2": [-0.67, 0.26, 10.9, 11.3, 11.6], "r²SCAN+rVV10": [-0.91, 0.26, 10.9, 11.3, 11.6], "optB88-vdW": [-0.63, 0.29, 10.6, 11.1, 11.4], "RPBE": [-0.68, 0.31, 10.4, 10.9, 11.3], "bonds_at_the_saddle": "Si–H 2.59 Å", "log10_prefactor": 13.6}, {"step": "SiHCl* → SiCl* + H*", "rev-vdW-DF2": [-0.3, 0.27, 10.1, 10.6, 10.9], "r²SCAN+rVV10": [-0.26, 0.41, 8.6, 9.3, 9.9], "optB88-vdW": [-0.29, 0.28, 10.0, 10.5, 10.9], "RPBE": [-0.29, 0.3, 9.8, 10.3, 10.7], "bonds_at_the_saddle": "Si–H 2.17 Å", "log10_prefactor": 13.0}, {"step": "SiCl* → Cl* + Si*", "rev-vdW-DF2": [0.02, 0.48, 7.3, 8.2, 8.8], "r²SCAN+rVV10": [-0.08, 0.54, 6.7, 7.7, 8.4], "optB88-vdW": [0.05, 0.48, 7.3, 8.2, 8.8], "RPBE": [0.17, 0.63, 5.7, 6.9, 7.7], "bonds_at_the_saddle": "Si–Cl 2.17 Å", "log10_prefactor": 12.4}, {"step": "SiH2Cl* + Cl* → SiH2Cl2*", "rev-vdW-DF2": [0.03, 10.0, 10.4, 10.7], "r²SCAN+rVV10": [0.0, 0.22, 9.8, 10.2, 10.5], "optB88-vdW": [0.05, 0.13, 10.8, 11.0, 11.2], "RPBE": [0.28, 0.29, 9.0, 9.6, 10.0], "bonds_at_the_saddle": "Si–Cl 3.12 Å", "log10_prefactor": 12.2}, {"step": "SiH2Cl2* → SiH2Cl2(g)", "rev-vdW-DF2": [1.3, 4.0, 5.8], "r²SCAN+rVV10": [1.8, 1.8, -1.8, 1.4, 3.6], "optB88-vdW": [1.43, 1.43, 2.0, 4.6, 6.3], "RPBE": [0.38, 0.38, 13.0, 13.1, 13.1], "log10_prefactor": 17.2}, {"step": "2 H* → H2*", "times": "2", "rev-vdW-DF2": [0.8, 1.15, 1.7, 3.8, 5.2], "r²SCAN+rVV10": [1.01, 1.35, -0.4, 2.0, 3.7], "optB88-vdW": [0.84, 1.24, 0.8, 3.0, 4.6], "RPBE": [0.77, 1.17, 3.6, 5.1], "bonds_at_the_saddle": "H–H 1.38 Å", "log10_prefactor": 13.9}, {"step": "H2* → H2(g)", "times": "2", "rev-vdW-DF2": [0.1, 0.1, 13.0, 13.1, 13.1], "r²SCAN+rVV10": [0.2, 0.2, 13.0, 13.1, 13.1], "optB88-vdW": [0.05, 0.05, 13.0, 13.1, 13.1], "RPBE": [-0.11, 0.0, 13.0, 13.1, 13.1], "log10_prefactor": 13.9}, {"step": "Ni* → Ni(s)"}, {"step": "1/2 Ni(s) + Si* → 1/2 NiSi2(s)", "times": "2"}, {"step": "NiSi2(s) → NiSi(s) + Si*"}]}]}, "competing_reactions": {"fastest_steps_of_each_reactant_and_ligand": {"Ni(CO)4*": [{"step": "Ni(CO)4* → Ni(CO)3* + CO*, with no saddle by assumption", "values": "as above"}, {"step": "Ni(CO)4* → Ni(CO)3* + CO*", "rev-vdW-DF2": [-0.8, 0.24, 10.1, 10.6, 10.9], "r²SCAN+rVV10": [-0.78, 0.27, 9.8, 10.3, 10.7], "optB88-vdW": [-0.82, 0.2, 10.5, 10.9, 11.2], "RPBE": [-1.05, 0.18, 10.7, 11.1, 11.3], "bonds_at_the_saddle": "Ni–C 2.12 Å", "log10_prefactor": 12.7}, {"step": "Ni(CO)4* → Ni(CO)4(g)", "rev-vdW-DF2": [1.56, 1.56, 2.1, 4.9, 6.9], "r²SCAN+rVV10": [1.94, 1.94, -2.0, 1.6, 4.1], "optB88-vdW": [1.48, 1.48, 3.0, 5.7, 7.5], "RPBE": [-0.01, 0.0, 13.0, 13.1, 13.1], "log10_prefactor": 18.7}], "SiH3Cl*": [{"step": "SiH3Cl* → SiH2Cl* + H*", "values": "as above"}, {"step": "SiH3Cl* → SiH3* + Cl*", "rev-vdW-DF2": [-0.5, 0.23, 10.2, 10.6, 10.9], "r²SCAN+rVV10": [-0.6, 0.19, 10.6, 10.9, 11.1], "optB88-vdW": [-0.55, 0.27, 9.7, 10.2, 10.5], "RPBE": [-0.48, 0.36, 8.8, 9.4, 9.9], "bonds_at_the_saddle": "Si–Cl 2.54 Å", "log10_prefactor": 12.6}, {"step": "SiH3Cl* → SiH3Cl(g)", "rev-vdW-DF2": [0.96, 0.96, 6.7, 8.4, 9.6], "r²SCAN+rVV10": [1.14, 1.14, 4.7, 6.8, 8.2], "optB88-vdW": [0.85, 0.85, 7.9, 9.4, 10.4], "RPBE": [0.22, 0.22, 13.0, 13.1, 13.1], "log10_prefactor": 16.8}], "CO*": [{"step": "CO* → CO(g)", "values": "as above"}, {"step": "CO* → C* + O*", "rev-vdW-DF2": [-0.96, 1.16, 0.0, 2.1, 3.5], "r²SCAN+rVV10": [-1.22, 1.08, 0.9, 2.8, 4.2], "optB88-vdW": [-1.0, 1.17, -0.1, 2.0, 3.4], "RPBE": [-0.62, 1.45, -3.1, -0.5, 1.3], "bonds_at_the_saddle": "C–O 2.09 Å", "log10_prefactor": 12.3}]}, "the_precursor_alone": {"about": "One dose and purge of the precursor on the clean face at 400 °C, in rev-vdW-DF2's simulation.", "gases_given_off_less_taken_up_per_nm2": {"CO(g)": 58000, "Ni(CO)4(g)": -14000}, "left_on_each_nm2": {"Ni*": 7.0}, "one_of_its_routes": "Ni(CO)4(g) → Ni(s) + 4 CO(g)", "steps": [{"step": "Ni(CO)4(g) → Ni(CO)4*", "values": "as above"}, {"step": "Ni(CO)4* → Ni(CO)3* + CO*, with no saddle by assumption", "values": "as above"}, {"step": "Ni(CO)3* → Ni(CO)2* + CO*", "values": "as above"}, {"step": "Ni(CO)2* → Ni(CO)* + CO*", "values": "as above"}, {"step": "Ni(CO)* → Ni* + CO*", "values": "as above"}, {"step": "CO* → CO(g)", "times": "4", "values": "as above"}, {"step": "Ni* → Ni(s)", "values": "as above"}]}, "by_thermodynamics": {"about": "Each reactant's most favourable overall reaction by itself or with the film, whatever its rate, among the calculated solids and this network's gases, by rev-vdW-DF2's free energy at 300 °C.", "Ni(CO)4": {"reaction": "13 NiSi(s) + Ni(CO)4(g) → 7 Ni2Si(s) + 2 SiO2(s) + 4 SiC(s)", "electronic energy, and free energy at 200, 300 and 400 °C with each gas at 1 bar, in eV": {"rev-vdW-DF2": [-12.35, -10.61, -10.28, -9.92], "r²SCAN+rVV10": [-14.28, -12.54, -12.2, -11.85], "optB88-vdW": [-12.99, -11.25, -10.92, -10.56], "RPBE": [-9.43, -7.69, -7.36, -7.01]}, "agreement": "The functionals agree on the sign at 300 °C, where they differ by up to 4.84 eV, or 47% of its mean size."}, "SiH3Cl": {"reaction": "3/4 NiSi(s) + SiH3Cl(g) → 3/4 NiSi2(s) + 1/4 SiCl4(g) + 3/2 H2(g)", "electronic energy, and free energy at 200, 300 and 400 °C with each gas at 1 bar, in eV": {"rev-vdW-DF2": [-0.2, -0.54, -0.6, -0.66], "r²SCAN+rVV10": [-0.25, -0.59, -0.65, -0.71], "optB88-vdW": [-0.09, -0.43, -0.49, -0.55], "RPBE": [-0.02, -0.36, -0.42, -0.48]}, "agreement": "The functionals agree on the sign at 300 °C, where they differ by up to 0.23 eV, or 43% of its mean size."}}, "decomposition_in_the_gas": {"method": "Single points in Gaussian bases in our DFT code, on PBE0-D3(BJ) structures, for the single steps that a search with the learned potential OrbMol-v2 found likeliest. Saddles have transition-state theory's rates, and bonds that break without one a ceiling, from rejoining at every collision. The rates are for 10 Pa of the vapour in 100 Pa of N2, and are forward ones alone, so less is lost where the products rejoin. Surfaces, chains and routes of several steps aren't counted, and can be far faster. Against 5 measured rates of silanes' and aluminium alkyls' eliminations at high pressure, the rates were off by a mean factor of 18.1 in ωB97M-V, 19.8 in PBE0-D3(BJ) and 86.0 in r²SCAN-D4. As free-energy barriers, in ωB97M-V, 8 differences between them of over 0.2 eV (0.68 on average) were 29% off, and 100% had the right sign. So ωB97M-V missed our pass mark (tenfold, with differences under 50% off and 85% right in sign). No transition metal's rate was checked, nor the slowing at low pressure. These rates aren't in the simulation.", "Ni(CO)4": {"fastest_at_400_°C": "Ni(CO)4 → Ni(CO)3 + CO", "doubts": ["Some of these results are doubtful; see the notes after them."], "log10 of a ceiling on the calculated channels' forward rate per second at 200, 300 and 400 °C": {"ωB97M-V": [4.4, 5.4, 6.0], "PBE0-D3(BJ)": [3.4, 4.7, 5.5], "r²SCAN-D4": [1.8, 3.6, 4.7], "ωB97M(2)": [0.3, 2.5, 3.9], "CCSD(T)": [2.6, 4.2, 5.1]}, "notes_on_the_results": {"doubts": ["ωB97M-V's energy of Ni(CO)4 → Ni(CO)3 + CO is 29 kJ/mol below CCSD(T)'s 131 (both electronic), so the main value is unsure."]}}, "SiH3Cl": {"fastest_at_400_°C": "SiH3Cl → SiHCl + H2", "log10 of the calculated channels' forward rate per second at 200, 300 and 400 °C": {"ωB97M-V": [-16.1, -11.2, -7.7], "PBE0-D3(BJ)": [-14.9, -10.2, -6.9], "r²SCAN-D4": [-14.4, -9.8, -6.6], "ωB97M(2)": [-17.2, -12.1, -8.5], "CCSD(T)": [-16.5, -11.5, -8.0]}}}}, "simulated_growth": {"about": "Simulated every 25 °C. Growth is the metal's atoms a nm² in the last cycle, and counts from 0.15. It's unlimited, as in chemical vapour deposition, if it's over 30 or if a dose of the precursor by itself still deposits over a quarter as much after 200 to 1,900 s of it, on the shared steps, which lack any traps or routes that this cycle's add. That deposit may then still be changing, by tenfold or more. What one reactant deposits otherwise is named at about that share, and etching is a net loss of the metal. Such rates assume an endless supply of gas. Self-limited growth needn't be saturated, since the cycle may clear the residues that stop a reactant by itself. A window is where growth is self-limited, the metal's share of the deposit is within 9 at.% of the film's, the precursor doesn't go on depositing with its residues, and no foreign solid is named. One is named only if it's favoured at the end of every dose (in unlimited growth, of the precursor's), among the elements and the incomplete set of compounds, nearly all binary, that were calculated. The face also has to hold over one atom a nm² of each of its foreign elements, even if only in whole ligands, so a solid may be favoured within a window too. Of several, the one that gains most for each of its atoms is named, though another may be more stable. Where the cycles swing, and no solid passes that test in all of them, one that passes it in over half of them is named. All four functionals put every checked deposition from a halide, a carbonyl or RuO4 too far uphill, by about half of its enthalpy's mean size, so a lack of growth, or etching, may be false even where they agree.", "doubt": "Any metal from the precursor by itself grows at this compound face's rates, though it would soon cover the face, so such growth may be false. The precursor's carbon has no sink in the model's main runs, so any that stays shuts the face, and limits the growth by assumption. A lack of deposition by the precursor alone, or a window's upper end, is therefore no sign that it's stable. In the other limit, if its carbon can also become graphite with no barrier, which may be too easy, the precursor alone first goes on depositing at 50 °C in rev-vdW-DF2. Only bare C atoms and chains become graphite, so any other fragments can jam the face, and delay that by over 100 K. NiCl2 leaves as fast as its vapour pressure in the model allows at 525 to 550 °C in r²SCAN+rVV10. That rate is an upper bound, and the pressure can be several powers of ten off, so any etching, onset or end of growth there is unsure. In rev-vdW-DF2 at 50 to 150 °C a dose converts or removes nearly all of the main solid in the one layer within reach, so with a deeper reach it might go on. Near or below the simulated amounts of Ni* and O*, DFT's layers rebuild the face or react, so their saturation is unsure, and a real face may go on reacting. Whether rev-vdW-DF2 has a window rests on which adsorbates are assumed to crowd each other.", "rev-vdW-DF2": {"outcomes": {"50 °C": "self-limited growth, with solid SiO2 favoured; a dose converts or removes nearly all of the main solid within reach, so the amounts may depend on that assumed depth", "75 °C": "unlimited growth, with solid C favoured; a dose converts or removes nearly all of the main solid within reach, so the amounts may depend on that assumed depth", "100 to 150 °C": "unlimited growth, off the film's composition, with solid C favoured; a dose converts or removes nearly all of the main solid within reach, so the amounts may depend on that assumed depth", "175 to 225 °C": "unlimited growth, off the film's composition, with solid SiO2 favoured", "250 to 425 °C": "unlimited growth, off the film's composition, with solid C favoured", "450 °C": "unlimited growth, off the film's composition, with solid C favoured; a dose converts or removes nearly all of the main solid within reach, so the amounts may depend on that assumed depth", "475 to 650 °C": "unlimited growth, off the film's composition, with solid C favoured; a dose converts or removes nearly all of the main solid within reach, so the amounts may depend on that assumed depth; the precursor by itself deposits more if its residues can form Ni3C (which is unstable to its elements at 300 °C, and so stands for an impure film)"}, "°C": [100, 150, 200, 300, 350, 400], "Ni in a cycle": [39, 55, 100, 300, 1200, 4500, 14000], "Si in a cycle": [61, 110, 210, 600, 2400, 9000, 28000], "Ni from the precursor alone, with no sink for its carbon": [12, 42, 150, 520, 1800, 5300, 14000], "Ni from the precursor alone, if its residues can form solids, and its carbon graphite, with no barrier": [12, 42, 150, 520, 1800, 5300, 14000], "still_changing_in_the_last_cycle": "175 to 275 °C", "C left in broken ligands by its first dose": [0, 0, 0, 0, 0, 0, 0.013]}, "r²SCAN+rVV10": {"outcomes": {"50 °C": "self-limited growth, off the film's composition, with solid SiO2 favoured", "75 to 100 °C": "self-limited growth, off the film's composition, with solid SiO2 favoured; a dose converts or removes nearly all of the main solid within reach, so the amounts may depend on that assumed depth", "125 °C": "unlimited growth, with solid C favoured; a dose converts or removes nearly all of the main solid within reach, so the amounts may depend on that assumed depth", "150 to 200 °C": "unlimited growth, off the film's composition, with solid C favoured", "225 to 350 °C": "unlimited growth, off the film's composition, with solid SiO2 favoured", "375 to 425 °C": "unlimited growth, off the film's composition, with solid C favoured", "450 to 475 °C": "unlimited growth, off the film's composition, with solid C favoured; the precursor by itself deposits more if its residues can form Ni3C (which is unstable to its elements at 300 °C, and so stands for an impure film)", "500 to 650 °C": "unlimited growth, off the film's composition, with solid C favoured; a dose converts or removes nearly all of the main solid within reach, so the amounts may depend on that assumed depth; the precursor by itself deposits more if its residues can form Ni3C (which is unstable to its elements at 300 °C, and so stands for an impure film)"}, "°C": [100, 150, 200, 300, 350, 400], "Ni in a cycle": [25, 42, 81, 140, 270, 1100, 13000], "Si in a cycle": [83, 160, 280, 530, 2200, 25000], "Ni from the precursor alone, with no sink for its carbon": [5.7, 89, 300, 890, 2600, 6800, 16000], "Ni from the precursor alone, if its residues can form solids, and its carbon graphite, with no barrier": [5.7, 89, 300, 890, 2600, 6800, 17000], "still_changing_in_the_last_cycle": "350 °C", "C left in broken ligands by its first dose": [0, 0, 0, 0, 0, 0, 0.027]}, "optB88-vdW": {"outcomes": {"50 °C": "unlimited growth, with solid SiO2 favoured; a dose converts or removes nearly all of the main solid within reach, so the amounts may depend on that assumed depth", "75 to 100 °C": "unlimited growth, with solid C favoured; a dose converts or removes nearly all of the main solid within reach, so the amounts may depend on that assumed depth", "125 °C": "unlimited growth, off the film's composition, with solid C favoured; a dose converts or removes nearly all of the main solid within reach, so the amounts may depend on that assumed depth", "150 to 175 °C": "unlimited growth, off the film's composition, with solid C favoured", "200 to 225 °C": "unlimited growth, off the film's composition, with solid SiO2 favoured", "250 to 375 °C": "unlimited growth, off the film's composition, with solid C favoured", "400 °C": "unlimited growth, with solid C favoured", "425 °C": "unlimited growth, with solid C favoured; a dose converts or removes nearly all of the main solid within reach, so the amounts may depend on that assumed depth", "450 °C": "unlimited growth, off the film's composition, with solid C favoured; a dose converts or removes nearly all of the main solid within reach, so the amounts may depend on that assumed depth; the precursor by itself deposits more if its residues can form Ni3C (which is unstable to its elements at 300 °C, and so stands for an impure film)", "475 to 550 °C": "unlimited growth, off the film's composition, with solid C favoured; the precursor by itself deposits more if its residues can form Ni3C (which is unstable to its elements at 300 °C, and so stands for an impure film)", "575 °C": "unlimited growth, off the film's composition, with solid C favoured; a dose converts or removes nearly all of the main solid within reach, so the amounts may depend on that assumed depth; the precursor by itself deposits more if its residues can form Ni3C (which is unstable to its elements at 300 °C, and so stands for an impure film)", "600 to 625 °C": "unlimited growth, with solid C favoured; a dose converts or removes nearly all of the main solid within reach, so the amounts may depend on that assumed depth; the precursor by itself deposits more if its residues can form Ni3C (which is unstable to its elements at 300 °C, and so stands for an impure film)", "650 °C": "unlimited growth, off the film's composition, with solid C favoured; a dose converts or removes nearly all of the main solid within reach, so the amounts may depend on that assumed depth; the precursor by itself deposits more if its residues can form Ni3C (which is unstable to its elements at 300 °C, and so stands for an impure film)"}, "°C": [100, 150, 200, 300, 350, 400], "Ni in a cycle": [36, 48, 1900, 7300, 20000], "Si in a cycle": [95, 3900, 14000, 28000], "Ni from the precursor alone, with no sink for its carbon": [52, 200, 730, 2500, 7600, 20000], "Ni from the precursor alone, if its residues can form solids, and its carbon graphite, with no barrier": [52, 200, 730, 2500, 7700, 21000], "still_changing_in_the_last_cycle": "200 to 250 °C", "C left in broken ligands by its first dose": [0, 0, 0, 0, 0, 0, 0.0096]}, "RPBE": {"outcomes": {"50 to 250 °C": "no growth of NiSi", "275 to 650 °C": "unlimited growth, off the film's composition"}, "°C": [100, 150, 200, 300, 350, 400], "Ni in a cycle": [0.096, 0.11, 0.12, 0.14, 0.16, 0.19, 0.22], "Si in a cycle": [0.096, 0.11, 0.24, 0.28, 0.33, 0.37, 0.44], "Ni from the precursor alone, with no sink for its carbon": [0, 0.0083, 0.036, 0.078, 0.14, 0.18, 0.22], "Ni from the precursor alone, if its residues can form solids, and its carbon graphite, with no barrier": [0, 0.0083, 0.036, 0.078, 0.14, 0.18, 0.22], "C left in broken ligands by its first dose": [0, 0, 0, 0, 0, 0, 0], "at_250_°C_where_the_cycles_give_no_growth": {"left_on_each_nm2": {"SiCl*": 5.0, "Si*": 3.9}, "most_limiting_step": "Ni(CO)4(g) → Ni(CO)4*, in the dose and purge of Ni(CO)4. Its barrier on the bare face is 0.01 eV. Made ten times faster both ways, it raises the growth a few cycles later from 0.14 to 0.26, the most of 14 tried that pile up no residue. Over the last 20 of 200 more cycles the mean growth is 0.26 with that haste, and 0.14 without."}}, "rev-vdW-DF2, if every adsorbate crowds every other": {"50 °C": "self-limited growth", "75 °C": "unlimited growth, with solid C favoured", "100 °C": "unlimited growth; a dose converts or removes nearly all of the main solid within reach, so the amounts may depend on that assumed depth", "125 °C": "unlimited growth, off the film's composition; a dose converts or removes nearly all of the main solid within reach, so the amounts may depend on that assumed depth", "150 to 250 °C": "unlimited growth, off the film's composition", "275 °C": "unlimited growth", "300 to 650 °C": "no growth of NiSi"}, "rev-vdW-DF2, if a metal atom can join or leave the film with one halogen, as at a kink": {"50 °C": "self-limited growth, with solid SiO2 favoured; a dose converts or removes nearly all of the main solid within reach, so the amounts may depend on that assumed depth", "75 °C": "unlimited growth, with solid C favoured; a dose converts or removes nearly all of the main solid within reach, so the amounts may depend on that assumed depth", "100 to 150 °C": "unlimited growth, off the film's composition, with solid C favoured; a dose converts or removes nearly all of the main solid within reach, so the amounts may depend on that assumed depth", "175 to 225 °C": "unlimited growth, off the film's composition, with solid SiO2 favoured", "250 to 425 °C": "unlimited growth, off the film's composition, with solid C favoured", "450 °C": "unlimited growth, off the film's composition, with solid C favoured; a dose converts or removes nearly all of the main solid within reach, so the amounts may depend on that assumed depth", "475 to 650 °C": "unlimited growth, off the film's composition, with solid C favoured; a dose converts or removes nearly all of the main solid within reach, so the amounts may depend on that assumed depth; the precursor by itself deposits more if its residues can form Ni3C (which is unstable to its elements at 300 °C, and so stands for an impure film)"}}, "one_simulated_cycle": {"about": "Cycle 100 of rev-vdW-DF2's simulation at 50 °C, on each nm². Only the largest amounts are given.", "doses": [{"dose": "Ni(CO)4", "gases_given_off_less_taken_up": {"CO(g)": 110, "Ni(CO)4(g)": -28, "SiHCl3(g)": 0.62, "H2(g)": 0.0054}, "left_after_its_purge": {"Ni*": 6.8, "H*": 6.3, "NiCl*": 4.5, "HCHO*": 3.4, "Ni(CO)*": 2.8, "Cl*": 0.46}, "change_in_solids": {"Ni2Si(s)": 11, "NiSi(s)": -4.3, "Ni3Si2(s)": -0.04}}, {"dose": "SiH3Cl", "gases_given_off_less_taken_up": {"H2(g)": 44, "SiH3Cl(g)": -42, "SiH2Cl2(g)": 20, "SiCl2(g)": 0.54, "CO(g)": 0.26}, "left_after_its_purge": {"H*": 7.0, "SiCl*": 6.8, "HCHO*": 3.4, "Ni(CO)*": 2.5, "Cl*": 0.076}, "change_in_solids": {"NiSi(s)": 19, "Ni2Si(s)": -3.8, "Ni3Si2(s)": 0.18}}], "atoms_still_piling_up_in_each_cycle": {"H": 0.049}}, "simulated_window_up_to_400_°C": {"rev-vdW-DF2": "none", "r²SCAN+rVV10": "none", "optB88-vdW": "none", "RPBE": "none", "rev-vdW-DF2, if a metal atom can join or leave the film with one halogen, as at a kink": "none", "self-limited growth, without the window's other conditions": {"rev-vdW-DF2": "50 °C", "r²SCAN+rVV10": "50 to 100 °C", "optB88-vdW": "none", "RPBE": "none"}}}